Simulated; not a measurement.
{"formula": "La3YO6", "space_group": "Ia-3", "property": "doping limits", "method": {"name": "r²SCAN supercells of the charged native defects, at one k-point, corrected for their size, and set against HSE06's band edges, with the energies of some that come near setting a limit from a larger supercell of 160 atoms", "program": "VASP 6.6.1, with our DFT code for the band edges and the permittivity, and pydefect 0.10.1 for the correction", "known_error": "Where two crystals' limits differed by 0.75 eV or more, the one with the lower value had reached the higher measured carrier density in 26 of 26 p-type pairs, mostly against three oxides, and 36 of 47 n-type ones, and in wide gaps the limits can be too hopeful by 0.7 eV or more."}, "notes": ["The limits are from vacancies of La, Y and O; interstitial La, Y and O; the antisites O on La, O on Y, La on O and Y on O. Net charges are in brackets, with any spin. With its electrons paired, each is taken at its usual charges, or, if it has none, at growing charges of both signs, up to one that is too great for it, and beyond 4 only as far as its ions' full charges lead. Unpaired electrons are tried where one of those states has a level for them. A listed state needn't be the defect's stable one anywhere in the gap, and at a high charge may include carriers that the host traps beside it. The supercell has 80 atoms, and its images lie 11.2 Å apart. There, at one mean-value k-point, away from Γ, VASP relaxed 81 defect structures with PBEsol, and then, with r²SCAN, each defect's best at each charge that it held. A relaxation stops, often at its first step in the second functional, once it is predicted to gain under 4 meV more in the first or 8 meV in the second, and that gain is counted. One that runs out of steps may have up to 50 meV left. The size correction (after Kumagai and Oba) uses a static permittivity of 16.4.", "A limit is the Fermi level at which the first of these native defects costs nothing, and says nothing of whether a dopant dissolves or is shallow.", "The remaining notes are on the crystal's structure and ground state.", "The gap in r²SCAN is typically 20 to 30% too narrow, by our tests."], "caution": "Some of these results are doubtful; see the notes after them.", "values": {"host_band_gap_eV": 4.52, "p_type_limit_above_valence_band_eV": 0.64, "n_type_limit_below_conduction_band_eV": -0.21, "growth_for_these_limits": "the best for each doping"}, "structure": {"cell": {"a": 11.192}, "sites": [["La", "24d", 0.2815, 0, 0.25], ["Y", "8a", 0, 0, 0], ["O", "48e", 0.0954, 0.1343, 0.6266]], "relaxed_in": "r²SCAN", "starting_structure": "an ordered model of a disordered alloy, made by putting other elements into a structure from the Materials Project or the Crystallography Open Database and relaxing it with the learned potential PET-OMat"}, "ground_state": {"method": "r²SCAN", "program": "our DFT code", "energy_above_hull_meV_per_atom": 23, "magnetic_order": "none"}, "notes_on_the_results": {"notes": ["Aligned by the mean electrostatic potential, HSE06's valence-band top lies 0.69 eV below r²SCAN's, and its conduction-band bottom 0.33 eV above r²SCAN's, whose gap is 3.50 eV with the supercell's settings. The chemical potentials are bounded by the crystal's competing phases, calculated in our DFT code with r²SCAN at 0 K, and by O₂ at 1000 K and 1 bar, with free energies from CODATA and the NIST-JANAF tables. Any lower form of its own formula is ignored. These energies put the crystal 23 meV per atom above its competing phases of other formulas, which is within the functional's error, so it is taken as level with them, which narrows the chemical potentials' range or fixes them.", "With r²SCAN, VASP also relaxed the defects that come within 0.2 eV of setting a limit in a larger supercell, of 160 atoms whose images lie 15.8 Å apart, and corrected them likewise. That changed their energies by 0.00 eV for the O vacancy (2+) and −0.10 eV for interstitial O (2−). The results include those changes, while the structures and the other defects' energies are the first cell's. The first cell alone gave a p-type limit of 0.64 eV and an n-type limit of −0.26 eV. In our tests, doubling the cell once more moved such defects' pinning levels by 0.03 eV on average, either way, and by 0.16 at most.", "p-type limit: 0.64 eV, counted from the valence-band top into the gap. With the Fermi level there, the O vacancy (2+) costs nothing. This is with chemical potentials, counted from the elements at 0 K, of −7.56 eV for La, −8.03 eV for Y and −1.10 eV for O, in equilibrium with O₂ gas at 1000 K and 1 bar, solid La₂O₃ from the Materials Project and solid Y₂O₃ from the Materials Project.", "In that growth, with the Fermi level at the valence-band top, the formation energies, in the order in which the donors would pin it, are −1.28 eV for the O vacancy (2+), −1.00 eV for Y on O (5+), −0.52 eV for interstitial Y (3+), −0.12 eV for interstitial La (3+), 0.65 eV for La on O (5+), 1.38 eV for Y on O (4+, spin 1/2), 2.68 eV for La on O (4+, spin 1/2), 3.06 eV for interstitial Y (2+, spin 1/2), 1.56 eV for the O vacancy (+, spin 1/2), 3.22 eV for interstitial La (2+, spin 1/2), 4.84 eV for Y on O (3+), 5.72 eV for La on O (3+), 8.38 eV for Y on O (2+, spin 1/2), 9.12 eV for La on O (2+, spin 1/2), 5.82 eV for O on La (+, spin 1), 7.09 eV for O on Y (+), 12.20 eV for Y on O (+, spin 1) and 12.91 eV for La on O (+). Around the O vacancy (2+), its nearest Y (at first 2.33 Å away) moves about 0.3 Å outwards, and its 3 nearest La (at first 2.41 to 2.46 Å away) move about 0.2 Å outwards.", "n-type limit: −0.21 eV, counted from the conduction-band bottom into the gap, and so inside the band. Only with the Fermi level there would interstitial O (2−) cost nothing. In a gap this wide, the error in that edge leaves it open whether n-type doping is hindered. This is with chemical potentials, counted from the elements at 0 K, of 0.00 eV for La, −0.47 eV for Y and −6.14 eV for O, in equilibrium with elemental La, solid La₂O₃ from the Materials Project and solid Y₂O₃ from the Materials Project.", "In that growth, with the Fermi level at the conduction-band bottom, the formation energies, in the order in which the acceptors would pin it, are 0.42 eV for interstitial O (2−), 2.56 eV for the Y vacancy (3−), 4.50 eV for O on Y (5−), 5.10 eV for O on La (5−), 3.42 eV for the La vacancy (3−), 4.61 eV for La on O (3−), 7.02 eV for O on Y (4−, spin 1/2), 7.65 eV for O on La (4−, spin 1/2), 4.19 eV for La on O (2−, spin 3/2), 4.70 eV for Y on O (2−, spin 1/2), 8.61 eV for O on Y (3−), 9.72 eV for O on La (3−), 6.79 eV for the La vacancy (2−, spin 1/2), 3.85 eV for interstitial O (−, spin 1/2), 4.16 eV for Y on O (−, spin 1), 4.33 eV for La on O (−, spin 1), 12.61 eV for O on La (2−, spin 1/2), 12.77 eV for O on Y (2−, spin 1/2), 15.34 eV for O on Y (−) and 16.05 eV for O on La (−). Where a defect costs more at a greater charge, by these energies it never takes that charge with the Fermi level in the gap. Interstitial O (2−) has 1 Y at 2.26 Å and 3 La at 2.37 Å.", "HSE06 often falls short in a gap this wide. DD-RSH-CAM, a hybrid whose exact exchange follows the crystal's screening in r²SCAN, puts the band edges 5.8 eV apart, by our DFT code and without spin–orbit coupling. In oxides that is often 0.5 eV or more too wide. With its edges in place of HSE06's, the same defects would give a p-type limit of 1.54 eV and an n-type limit of 0.19 eV. In our tests on four oxides and nitrides, published n-type limits lay within about 0.2 eV of DD-RSH-CAM's, and three p-type ones between the two hybrids'.", "O on La (3+), O on La (2+), O on Y (3+) and O on Y (2+) are left out, since each doesn't hold that charge here, and takes electrons from the valence band or from distant atoms. Y on O (3−) is left out, since it doesn't hold that charge here, and gives electrons to the conduction band or to distant atoms. Whether a defect holds a charge was tested only in PBEsol or r²SCAN, so a state that is left out might be held with the Fermi level between r²SCAN's band edge and HSE06's. Both limits lie beyond r²SCAN's own band edges, so such a state could pin the Fermi level sooner. One of the runs for each of O on Y (3−) and O on Y (5−) gave no usable energy, so a cheaper form may have been missed. A hole or an electron in a wide orbital that is made of a band's own states is taken to move with that band's edge from r²SCAN to HSE06. The formation energies above include that change, which is 1.39 eV for O on Y (+), 0.69 eV for O on Y (2−, spin 1/2), 0.66 eV for Y on O (−, spin 1) and 0.99 eV for Y on O (2−, spin 1/2).", "The remaining notes are on the crystal's structure and ground state.", "Another structure of this formula, one built by analogy in space group R-3, lies 20 meV per atom below the crystal."]}, "run_times": {"this_property": ["Our DFT code, r²SCAN single point (40 atoms, 3×3×3 k-mesh): 16 s on 4 vCPUs (AMD EPYC).", "Our DFT code, HSE06 single point with band energies (40 atoms, 2×2×2 k-mesh, bands at 1 k-point): 2.9 min on 16 vCPUs (AMD EPYC).", "Our DFT code, r²SCAN single point with band energies (40 atoms, 3×3×3 k-mesh, bands at 4 k-points): 8 s on 16 vCPUs (AMD EPYC).", "Our DFT code, r²SCAN DFPT Γ-point phonons, permittivity and Born charges with their ground state (40 atoms, 3×3×3 k-mesh, further k-points of its own for the field's response): 2.1 min on 16 vCPUs (AMD EPYC).", "pydefect, finite-size charge corrections, 126 runs: 2 to 7 s each on 4 vCPUs, summing to 6.9 min.", "Our DFT code, r²SCAN DFPT permittivity and Born charges with their ground state (40 atoms, 3×3×3 k-mesh, further k-points of its own for the field's response): 42 s on 16 vCPUs (AMD EPYC).", "Our DFT code, RPA@r²SCAN dielectric matrix at one q-point with its ground state (40 atoms, 1 k-point, 2,924 empty bands, 100 eV screening cutoff): 2.3 min on 16 vCPUs (AMD EPYC).", "Our DFT code, DD-RSH-CAM single point (40 atoms, 2×2×2 k-mesh): 1.8 min on 16 vCPUs (AMD EPYC).", "Our DFT code, DD-RSH-CAM's screened stand-in single point with band energies (40 atoms, 2×2×2 k-mesh, bands at 1 k-point): 3.5 min on 16 vCPUs (AMD EPYC).", "Its runs, timed or not, include those on the perfect crystal, and any on an element, but not those behind its hull of competing phases."]}}